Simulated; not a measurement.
{"formula": "Sr5Al5Ge", "space_group": "P-6m2", "property": "orbital make-up of the electronic states", "method": {"name": "r²SCAN, with Löwdin's projections of the states", "program": "our DFT code", "known_error": "In our tests on 61 crystals, our DFT code and VASP agreed within 0.05 eV on a centre and 1 point on a share nine times in ten, but another choice of orbitals often changes a share by 10 to 60% of itself, and typically moves a centre by 0.1 eV, or by 0.3 for an early metal's d and 0.7 for a metal's p."}, "notes": ["Our DFT code projects the states on free atoms' orbitals, made orthogonal by Löwdin's method, and our own script averages over energy, so counts and shares are approximate.", "A shell's centre is the mean energy of the middle 80% of its filled states, over all its element's atoms, and its marks are the means around their 10% and 90% points. Its count includes its share of the bonds, so a formally empty shell has one too.", "Energies are from the Fermi level, and states are counted down to −17 eV. A shell may have gaps between its marks, so its centre is a mean and needn't be a level. Weight in a distant band can pull a mark far out, and the centre too.", "Densities of states are of both spins, and are converged to about 5%, except beside narrow peaks and in dips. Those at the Fermi level are averaged over about 0.1 eV, so beside a steep edge they take in its tail.", "The rest of the states lies in shells that aren't named, such as most elements' outer s, or in no orbital, as between the atoms. Most metals' empty p shells aren't projected on, so their neighbours' counts and shares take in part of that weight.", "The empty d shell of Sr is projected on for the shares, and not for the counts.", "The d shell of Sr is wide enough to take in part of the neighbours' states, so its weight at the Fermi level can be too high."], "values": {"filled_shells": {"Al 3p": {"electrons_per_atom": 2.6, "centre_eV": -2.29, "lower_mark_eV": -6.0, "upper_mark_eV": -0.4}, "Ge 4s": {"electrons_per_atom": 1.8, "centre_eV": -7.39, "lower_mark_eV": -7.5, "upper_mark_eV": -6.6}, "Ge 4p": {"electrons_per_atom": 4.1, "centre_eV": -1.1, "lower_mark_eV": -1.9, "upper_mark_eV": -0.4}}, "states_at_the_fermi_level_per_eV_per_atom": 0.37, "mean_states_per_eV_per_atom_in_ranges_from_the_fermi_level": {"−1.5 to 0 eV": 0.66, "−0.3 to 0 eV": 0.44, "0 to 0.3 eV": 0.29, "0 to 1.5 eV": 0.43}, "shares_at_the_fermi_level_percent": {"Al 3p": 41, "Sr 4d": 39, "Ge 4p": 11, "the rest": 9}, "states_at_the_fermi_level_per_eV_per_atom_of_its_element": {"Sr 4d": 0.32, "Al 3p": 0.34, "Ge 4s": 0.01, "Ge 4p": 0.44}}, "structure": {"cell": {"a": 5.761, "c": 10.729}, "sites": [["Sr", "1a", 0, 0, 0], ["Sr", "2h", "1/3", "2/3", 0.3205], ["Sr", "2i", "2/3", "1/3", 0.1917], ["Al", "2g", 0, 0, 0.3074], ["Al", "3k", 0.8277, 0.1723, 0.5], ["Ge", "1c", "1/3", "2/3", 0]], "relaxed_in": "r²SCAN", "starting_structure": "a calculated one from the Alexandria database"}, "ground_state": {"method": "r²SCAN", "program": "our DFT code", "energy_above_hull_meV_per_atom": 28, "magnetic_order": "none"}, "notes_on_the_results": {"notes": ["Within 1.5 eV of the Fermi level the density of states, per eV and atom and averaged over about 0.1 eV, is highest (0.87) at −1.25 eV. It stays above half of that from −1.88 to −0.18 eV, which reaches beyond those 1.5 eV. Within 1.5 eV of the Fermi level it is lowest (0.097) at +0.45 eV."]}, "run_times": {"this_property": ["Our DFT code, r²SCAN single point with density of states, 2 runs (11 atoms, 196 k-points, 1,014-point k-mesh for the density of states): 24 to 26 s each on 16 vCPUs (AMD EPYC).", "Of these, the runs added for the analysis of the shells (methods run: r²SCAN) used 6.4 vCPU-minutes.", "Of these, the runs added for the analysis of the Fermi level (methods run: r²SCAN) used 6.9 vCPU-minutes.", "A calculation may also rest on runs that weren't added for it."]}}